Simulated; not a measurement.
{"material": "amorphous Ge₃₂Se₄₃S₂₅", "nominal_atomic_percent": {"Ge": 32.0, "S": 25.0, "Se": 43.0}, "how_its_cells_were_made": "A learned potential (a NEP) cooled 6 melts of about 100 atoms (starting temperature 1200 K) at 0.7 K/ps, under 0.3 GPa, and another, PET-MAD, annealed them. VASP, in r²SCAN+rVV10 without spin, then relaxed each glass's atoms and volume at 0 K. The melts were cooled under a load, which was chosen to bring six trial glasses near their measured densities. So fast a quench leaves more disorder than a real glass has, and the composition may really crystallise or unmix.", "cell": "Number 2 of 6. One cell's values scatter about the glass's.", "atoms_in_the_cell": {"Ge": 32, "S": 25, "Se": 43}, "structure": {"method": "A learned potential's quench, last relaxed in r²SCAN+rVV10 by our DFT code.", "cubic_cell_side_angstrom": 14.371, "positions_angstrom": {"Ge": [[5.9, 3.61, 7.32], [13.66, 9.28, 5.74], [1.93, 7.85, 6.62], [9.53, 12.62, 6.81], [10.28, 8.25, 2.18], [12.81, 1.52, 4.4], [5.0, 1.44, 2.86], [2.35, 7.72, 12.97], [1.99, 1.91, 1.16], [0.33, 5.46, 8.68], [5.36, 7.02, 6.76], [5.73, 7.16, 12.77], [11.27, 5.85, 8.39], [10.51, 10.85, 4.65], [14.23, 6.67, 12.01], [6.1, 1.69, 10.48], [10.85, 11.48, 10.26], [7.68, 2.64, 12.97], [4.2, 12.97, 10.68], [12.8, 13.81, 12.03], [8.55, 1.86, 5.8], [11.69, 3.19, 2.19], [13.75, 11.84, 14.1], [14.01, 2.36, 13.77], [0.64, 13.13, 5.73], [12.3, 3.41, 7.15], [11.99, 9.34, 12.19], [7.39, 8.74, 0.99], [4.94, 10.54, 13.4], [7.84, 6.39, 8.22], [2.14, 12.91, 8.42], [8.3, 2.31, 1.98]], "S": [[8.81, 1.32, 0.04], [13.16, 7.06, 8.59], [11.32, 13.65, 10.36], [8.8, 0.15, 7.47], [1.76, 3.1, 13.65], [2.32, 6.36, 8.22], [8.02, 4.2, 7.79], [3.96, 8.54, 5.96], [5.79, 7.23, 0.6], [4.81, 5.02, 5.95], [3.5, 2.24, 4.33], [8.43, 11.4, 5.25], [13.2, 3.62, 3.79], [11.45, 12.7, 5.54], [0.78, 6.56, 14.05], [14.35, 0.89, 1.03], [11.42, 0.98, 2.73], [4.39, 12.66, 12.89], [11.85, 1.37, 6.4], [3.82, 6.17, 12.29], [6.28, 14.02, 3.27], [1.09, 8.36, 11.21], [0.46, 0.56, 4.43], [11.94, 13.18, 14.0], [7.4, 5.94, 11.89]], "Se": [[0.48, 12.61, 12.16], [13.91, 11.33, 4.29], [6.11, 1.6, 6.19], [12.86, 10.21, 10.17], [5.39, 2.05, 12.73], [2.92, 9.59, 14.28], [6.18, 3.3, 2.02], [14.17, 13.08, 7.93], [2.52, 0.19, 10.07], [5.86, 9.28, 11.63], [11.45, 3.68, 9.34], [11.35, 9.09, 6.11], [2.46, 3.51, 2.85], [11.0, 10.6, 2.39], [9.41, 8.11, 14.31], [0.52, 4.67, 10.9], [13.19, 9.56, 14.24], [11.2, 5.23, 6.1], [8.07, 8.33, 3.19], [9.67, 7.21, 9.44], [0.29, 3.65, 7.16], [7.58, 7.62, 6.23], [4.72, 3.26, 9.34], [0.4, 7.41, 4.81], [6.53, 10.94, 0.75], [6.21, 13.77, 9.75], [2.94, 13.02, 6.16], [1.16, 10.45, 2.77], [13.26, 1.71, 11.63], [11.87, 6.79, 2.77], [9.88, 10.41, 12.15], [8.29, 4.87, 13.61], [3.69, 0.3, 1.24], [9.3, 11.05, 8.56], [12.33, 3.92, 0.05], [8.4, 2.24, 10.76], [8.37, 0.38, 3.53], [9.6, 4.22, 2.58], [3.31, 11.11, 9.47], [11.89, 6.94, 12.14], [5.7, 6.87, 9.13], [0.78, 9.72, 7.53], [1.03, 12.34, 1.42]]}}, "density": {"method": "The volume that VASP's r²SCAN+rVV10 gave after the learned potential's quench.", "known_error": "It was about 4% under the measured density in 32 chalcogenide glasses and films.", "g_per_cm3": 3.65}, "thermal_conductivity": {"method": "Calculated by the harmonic theory of Allen and Feldman, in r²SCAN+rVV10 without spin, by our plane-wave PAW DFT code. That relaxed the cell's atoms again at its volume, to 0.003 eV/Å, and found its force constants by perturbation theory, at 300 eV and Γ. They were interpolated to 4×4×4 wavevectors, with the long-ranged forces of the Born charges. A mode's diffusivity sums its couplings to the others by the heat flux, and we gave that sum's delta function a Gaussian's standard deviation of 0.51 meV, which is four spacings of the lower half of the modes. The modes have Bose–Einstein statistics, and the structure is frozen at every temperature. Anharmonicity, the long free paths of sound waves, any electrons' heat and a film's interfaces are left out.", "known_error": "It usually reads low, and it failed its check on changes. For about 35 chalcogenide glasses and films at room temperature, it gave a median of about 0.75 of the measured value, and 0.6 to 1.15 for eight in ten. Most bulk selenides read about 0.7, as did Ge₂Sb₂Te₅, the best-measured film, while one laboratory's films and two Te-rich glasses mostly read high. It followed the changes among bulk Ge–Ga–Se glasses, but among like tellurides it did worse than assuming none. Other temperatures are unchecked, and many such glasses soften or crystallise below 600 K.", "at_300_k_w_per_m_k": 0.149, "along_x_y_and_z_at_300_k_w_per_m_k": [0.162, 0.134, 0.151], "by_temperature_w_per_m_k": {"100 K": 0.129, "150 K": 0.139, "200 K": 0.144, "250 K": 0.147, "300 K": 0.149, "400 K": 0.151, "500 K": 0.152, "600 K": 0.152}}, "dielectric_response": {"method": "Perturbation theory in r²SCAN+rVV10 by our DFT code, on one shifted k-point, with the ions' part from the harmonic modes at Γ. One soft mode can dominate that part in a cell.", "known_error": "These weren't checked against measurements, and defect levels in a quenched cell's gap can inflate them. In 99 chalcogenide cells the electronic constant was a median 6% above that of a method in VASP, and the static one 9%.", "electronic_dielectric_constant": 5.43, "static_dielectric_constant": 7.67, "mean_born_charges_e": {"Ge": 2.43, "S": -1.41, "Se": -0.99}}, "run_times": ["r²SCAN+rVV10 relaxation, perturbation theory with a field and Allen–Feldman sums in our DFT code (100 atoms): 864 s on 16 vCPUs (AMD EPYC)."]}